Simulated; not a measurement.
{"film": "amorphous InGaZnO₄ of low density (5.53 g/cm³)", "defect": "one H in an oxygen vacancy", "method": "Plane-wave PAW DFT in VASP 6.6.1, with the potentials In_d, Ga_d_GW, Zn, O and H, at 450 eV, in a periodic amorphous cell of about 72 metal atoms, made self-consistent at the one k-point (¼, ¼, ¼). Each run begins with a rough one in PBEsol, which in a charged cell gives a BRMIX warning, as it starts from neutral atoms. Every run is a single point at a structure that r²SCAN relaxed in our DFT code, in a cell that a learned potential had quenched. A defect's structure is a minimum from a search about one site. It needn't be the lowest there, nor its charge the stable one. The cell has one defect for about 100 O, and a uniform background cancels any charge. Its O are matched to the perfect film's by the least movement, which also names any vacant site, and a distance from the defect is from the nearest of that site and its H. r²SCAN and LAK are meta-GGAs, and HSE06 is a screened hybrid. A quadrupole coupling, as NMR sees it, is C_Q = eQV_zz/h, where V_zz is the largest principal value in size of the electric field gradient at the nucleus, with the atoms at rest and no spin. η is that tensor's asymmetry, from 0 to 1, and near 1 the sign of C_Q means little. Q is 2.85783 for ²H, −25.58 for ¹⁷O, 772 for ¹¹⁵In, 107 for ⁷¹Ga and 122 for ⁶⁷Zn, in mb (Pyykkö, Mol. Phys. 116, 1328, 2018), the last good to 8%. The cores are frozen, so their polarisation is left out. The atoms described are any H, any hydroxyl's O, the nearest metal to any H on metal and, where electrons are trapped, the nearby metal or pair of metals whose spheres gain most s electrons in r²SCAN. Beside an H, those must also match the metals that hold the electrons in our DFT code. If that leaves no O or no metal, the most changed one is added, which is that within 4 Å whose 1s level the defect moves most, up or down. In, Ga and Zn count as bonded to O within 2.65, 2.35 and 2.5 Å, and to H within 2.45, 2.2 and 2.25, and H to O within 1.3.", "film's_making": "The film is modelled by 8 cubic, periodic and stoichiometric cells of 168 atoms, with no surface and no hydrogen of their own. A learned potential cooled each from a melt, at 10 K/ps from 1,900 to 700 K, in a swollen box that it then released, which left it less dense, with wider voids. r²SCAN relaxed the cells to zero pressure, though a cube keeps a shear stress of about 1 GPa, and aged them: it put a vacancy (neutral, and +2) or a proton at each O, or a hydride beside each metal atom, relaxed, undid that and relaxed again, and kept any form that was over 0.04 eV lower with no O–O or metal–metal bond. A wider search can still find lower ones. A sputtered or ALD film isn't made so, and its structure may differ.", "known_errors": "Against PySCF's r²SCAN with all electrons in 11 small molecules, the gradients at In, Ga and Zn were on average 10 to 12% too small with the usual potentials, and 2 to 4% with semicore ones, which free the next s and p shells. With either they were about 4% too small at O, and 3% too large at H. In four cells of amorphous InGaZnO₄, semicore potentials raised In's by 10%, Ga's by 9% and Zn's by 4%. No value here is corrected for that. In five defects' cells with the usual potentials, a cutoff of 600 eV or four k-points moved an element's in r²SCAN by under 1% on average. No larger cell was tried, and no second code has repeated a film.", "lab_check": "Against seven measured couplings of Zn, Ga and O in crystalline oxides and hydroxides, r²SCAN's median miss was 20%, which misses our bar of 15%, LAK's 20% and HSE06's 18%. r²SCAN's were 20 to 26% too small at three Ga, 43% at the one Zn, and up to 17% too large at three O. With semicore potentials, which we tried afterwards, its median miss was 18%. We found none at In or H, or in a film.", "series": "Quadrupole couplings: single H atoms in oxygen vacancies in amorphous InGaZnO₄ of low density (5.53 g/cm³)", "cell": {"name": "cell 8, site 85, from a later search", "atoms_with_no_defect": "In24 Ga24 Zn24 O96", "side_Å": 13.19, "film's_density_g/cm³": 5.53}, "charge": "−1", "hydrogen_is": "H on metal", "metals_about_the_vacant_site_in_the_perfect_film": "In2Zn", "atoms_within_4_Å_of_the_defect_or_described_below,_by_their_numbers_in_this_cell,_xyz_in_Å": "the vacant site: -0.15 -1.64 -1.99; H 167: 0.00 0.00 0.00; In 21: -0.38 -0.36 -2.70; In 15: -0.85 -3.39 -2.17; In 16: 1.53 -0.15 1.26; In 5: -1.60 0.76 1.12; O 163: -0.05 0.28 2.55; Zn 56: 1.03 2.13 -1.01; O 156: -0.57 2.61 0.01; O 125: 2.30 1.60 0.31; O 130: 1.56 0.62 -2.29; O 136: -2.23 -1.30 1.19; O 72: 0.91 -4.13 -1.11; O 124: -2.64 1.00 -0.72; O 152: 0.24 -0.87 -4.77; O 116: 2.61 -1.37 -0.02; O 118: 0.62 -2.65 1.69; O 149: -2.31 -3.14 -3.91; Zn 69: 1.85 -3.10 0.15; O 135: -2.95 -3.06 -1.05; Zn 61: -1.38 -1.88 -5.17; Zn 57: 3.09 -0.37 -1.67; Ga 28: -1.23 -2.63 2.02; O 81: -0.18 -4.79 -3.72; O 110: -0.92 1.68 -3.19; O 153: 3.28 -1.53 -3.29; In 18: -1.93 2.70 -1.68; O 127: -3.51 -0.42 -3.03; Zn 63: 2.23 -1.60 -4.87", "about_this_form": ["This form is a minimum in r²SCAN, but not in HSE06. Relaxing it in HSE06 in our DFT code led to another structure, with a move of 0.7 Å and a formation energy about 0.1 eV lower. All values here, HSE06's included, are at r²SCAN's structure.", "A wider search in r²SCAN has since found a lower form at this site and charge.", "Its H is bonded as at charge +1, and metals nearby trap the two further electrons. Except in Ga-rich films with no In, such forms nearly always lie over their site's form at +1 in HSE06, even with the Fermi level at the conduction edge."], "nuclei": [{"nucleus": "²H of atom 167", "is": "an H on metal", "neighbours_(and_how_many_O_each_metal_has)": "In at 1.98 Å (4 O), In at 2.10 Å (5 O); nearest O at 2.57 and 2.67 Å", "C_Q_MHz": {"r²SCAN": -0.023, "LAK": -0.024, "HSE06": -0.024}, "η": {"r²SCAN": 0.96, "LAK": 0.95, "HSE06": 0.97}}, {"nucleus": "¹⁷O of atom 152", "is": "the most changed O within 4 Å", "neighbours_(and_how_many_O_each_metal_has)": "Zn at 1.94 Å (4 O), Zn at 2.13 Å (4 O), In at 2.14 Å (6 O), In at 2.22 Å (3 O)", "from_the_defect_Å": 2.91, "in_the_perfect_film": "Zn at 1.89 Å (4 O), In at 2.06 Å (6 O), In at 2.11 Å (6 O)", "moved_from_there_Å": 0.6, "in_the_perfect_film_in_r²SCAN": {"C_Q_MHz": 4.11, "η": 0.84}, "C_Q_MHz": {"r²SCAN": 1.89, "LAK": 1.73, "HSE06": 1.97}, "η": {"r²SCAN": 0.64, "LAK": 0.6, "HSE06": 0.69}}, {"nucleus": "¹¹⁵In of atom 16", "is": "the nearest metal to an H on metal", "neighbours": "O at 2.07, 2.09, 2.14 and 2.27 Å; H at 1.98 Å; nearest metal Zn at 3.17 Å", "from_the_defect_Å": 1.98, "in_the_perfect_film": "O at 2.05, 2.07, 2.13, 2.21 and 2.59 Å; nearest metal Ga at 3.22 Å", "moved_from_there_Å": 0.51, "in_the_perfect_film_in_r²SCAN": {"C_Q_MHz": -278, "η": 0.93}, "C_Q_MHz": {"r²SCAN": -248, "LAK": -245, "HSE06": -263}, "η": {"r²SCAN": 0.41, "LAK": 0.41, "HSE06": 0.41}}, {"nucleus": "¹¹⁵In of atom 21", "is": "a metal with a share of the trapped electrons", "neighbours": "O at 2.17, 2.22 and 2.22 Å; nearest metal Zn at 3.07 Å", "from_the_defect_Å": 1.48, "in_the_perfect_film": "O at 2.07, 2.07, 2.11, 2.28, 2.39 and 2.48 Å; nearest metal Zn at 3.10 Å", "moved_from_there_Å": 0.7, "s_electrons_gained_in_r²SCAN": 0.18, "in_the_perfect_film_in_r²SCAN": {"C_Q_MHz": -311, "η": 0.58}, "C_Q_MHz": {"r²SCAN": -327, "LAK": -337, "HSE06": -348}, "η": {"r²SCAN": 0.21, "LAK": 0.18, "HSE06": 0.21}}, {"nucleus": "¹¹⁵In of atom 15", "is": "a metal with a share of the trapped electrons", "neighbours": "O at 2.18, 2.20, 2.29, 2.33 and 2.41 Å; nearest metal In at 3.11 Å", "from_the_defect_Å": 1.89, "in_the_perfect_film": "O at 2.05, 2.17, 2.18, 2.21, 2.24 and 2.42 Å; nearest metal Ga at 3.12 Å", "moved_from_there_Å": 0.21, "s_electrons_gained_in_r²SCAN": 0.07, "in_the_perfect_film_in_r²SCAN": {"C_Q_MHz": -204, "η": 0.72}, "C_Q_MHz": {"r²SCAN": 157, "LAK": 160, "HSE06": 167}, "η": {"r²SCAN": 0.73, "LAK": 0.77, "HSE06": 0.74}}], "other_atoms_within_4_Å": {"columns": "the atom (and its neighbours), its distance from the defect in Å, C_Q in MHz in the perfect film in r²SCAN, the same here in r²SCAN, LAK and HSE06, and η here in r²SCAN", "rows": ["In 5 (5 O and 1 H, was 6 O) 2.10 -188 147 147 157 0.84", "O 163 (In2Ga) 2.57 6.87 5.74 5.43 5.95 0.12", "Zn 56 (4 O) 2.57 22.9 25.5 25.9 25.7 0.09", "O 156 (In3Zn) 2.67 -1.03 2.25 2.06 2.36 0.68", "O 125 (In2Zn) 2.82 5.14 3.32 2.94 3.59 0.65", "O 130 (InGaZn2) 2.84 -2.73 -2.20 -2.11 -2.32 0.95", "O 136 (InGa2) 2.84 5.82 5.44 5.02 5.69 0.27", "O 72 (InGaZn) 2.85 4.43 5.02 4.67 5.25 0.43", "O 124 (In2Ga, was In3Ga) 2.91 -2.58 4.67 4.24 4.94 0.58", "O 116 (InZn3) 2.95 3.05 2.34 2.12 2.51 0.53", "O 118 (Ga2Zn, was InGa2Zn) 3.20 4.03 3.60 3.37 3.76 0.51", "O 149 (In3Zn) 3.25 -2.03 -1.43 -1.24 -1.64 0.65", "Zn 69 (4 O, was 5 O) 3.27 -15.2 -30.1 -30.4 -31.3 0.96", "O 135 (In2Ga2) 3.28 2.56 2.28 2.20 2.31 0.78", "Zn 61 (4 O) 3.42 -20.8 -14.1 -14.3 -14.7 0.16", "Zn 57 (4 O) 3.50 -14.0 27.9 28.4 28.2 0.45", "Ga 28 (4 O) 3.54 11.5 13.8 13.7 14.4 0.84", "O 81 (In4) 3.60 2.14 2.22 2.15 2.29 0.44", "O 110 (In2Zn) 3.61 5.22 5.31 4.94 5.55 0.60", "O 153 (GaZn2) 3.67 5.61 -4.63 -4.34 -4.80 0.69", "In 18 (5 O) 3.72 -196 -185 -184 -196 0.25", "O 127 (InGa2, was In2Ga2) 3.72 1.69 3.30 3.09 3.44 0.38", "Zn 63 (4 O) 3.74 41.1 -17.7 -17.9 -18.4 0.99"]}, "run_times": ["r²SCAN ground state, with core levels and field gradients, in VASP, 2 runs (168 atoms): 776 to 925 s each on 16 vCPUs (AMD EPYC).", "LAK ground state, with core levels and field gradients, in VASP (168 atoms): 746 s on 16 vCPUs (AMD EPYC).", "HSE06 ground state, with core levels and field gradients, in VASP (168 atoms): 2,688 s on 16 vCPUs (AMD EPYC)."]}